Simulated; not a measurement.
{"title": "Diffusion of Hf through RuTi, by Ti vacancies", "series": ["Guests in RuTi, on the Ti site", "Hf in intermetallic compounds, on a host atom's site"], "method": "Plane-wave PAW DFT in our DFT code, in a neutral periodic cell of the ideal crystal, of fixed size, at 0 K, with no zero-point energy or spin–orbit coupling. The learned potential PET-OMat-S 1.0 proposed starting structures, and gives none of the values. r²SCAN relaxed them with quicker settings: a 2×2×2 k-mesh, a smearing of 0.2 eV, coarser grids, larger cores for a host's late metals, and plane waves that fade out around 390 eV. r²SCAN's energies are single points at those structures, on a 5×5×5 mesh (interpolated from a coarser one) with that cutoff at 450 eV and a search for lower electronic and magnetic states, and are extrapolated from a smearing of 0.1 eV to none. PBEsol, RPBE and optB86b-vdW gave single points on the coarse mesh, with spin only where r²SCAN has moments and with those structures stretched to each one's own lattice, and take r²SCAN's correction for the mesh.", "search": "The potential found 8 forms and tried 30 paths between them. r²SCAN then made 9 relaxations, screened the saddles that could matter by single points, and made 2 climbing-image elastic bands, from bent starts. No saddle's vibrations were calculated. The search allows one vacancy, within 5.6 Å of the guest, and at most one host atom on a wrong site, so it leaves out clusters of vacancies. This is diffusion through the perfect lattice, while in a real film grain boundaries are often much faster.", "definitions": "The migration barrier is the highest saddle of the lowest path found on which the guest can travel without end, over the defect's lowest form. The pair has to travel as a whole, so the vacancy must also get round the guest, or leave it and come back. A binding energy is positive where the two attract. The activation energies are the highest saddle over the lone guest on its site, with and without the cost of making the vacancy, and hold at low temperature while few guests are paired. But where a vacancy costs less than the binding energy, most guests on these sites are paired in equilibrium, so the one with equilibrium vacancies counts from the pair, and equals the migration barrier. Clusters aren't allowed for. A guest that prefers another sort of site has to pay that difference too. A removed host atom goes to a reservoir at either of two limits. Each is where the host meets that pure element (hexagonal close-packed Ru; hexagonal close-packed Ti) or, if that comes first, where the other element's vacancies cost nothing. Each method has its own limits, which are named as in r²SCAN. These are outer bounds, which ignore antisites, the host's other compounds and any that the guest would form. A relaxation volume is by how much the defect would swell a free crystal, and directions are on the conventional cell's three axes.", "known_errors": "Against measurements, the main method's activation energies with equilibrium vacancies, taken at a pure element's chemical potential or midway between the two and not at these records' narrower limits, were 51% off on average (2.25 eV, and at worst 101% too high, for Mo in MoSi₂) for 10 cases in TiC, ZrC, NbC, NiAl, MoSi₂, TiSi₂, CoSi₂ and TiN, and 9 were too high. That misses our mark for the values. The other functionals erred alike. The cell's size and the search's limits explain a part. The rest, which wasn't tested, is probably that real samples are off stoichiometry, and diffuse by clusters of defects or along boundaries. So diffusion in a real film may be many decades faster. The barrier wasn't checked apart from the other terms. In tests, a final mesh 1.6 times as dense moved 9 barriers by 0.01 eV on average (0.4% of their size, and 0.03 eV at most), and 21 vacancies' formation energies by 0.03 eV on average (1.4% of their size, and 0.13 eV at most). Cells of twice the size moved 14 barriers by 0.09 eV on average (3.0% of their size, and 0.39 eV at most), and 12 vacancies' formation energies by 0.07 eV on average (2.3% of their size, and 0.29 eV at most). VASP in our DFT code's place moved 7 barriers by 0.01 eV on average (0.3% of their size, and 0.02 eV at most), and 4 vacancies' formation energies by 0.01 eV on average (0.3% of their size, and 0.02 eV at most). The search can miss a lower path or form. Of 53 routes that a test searched again, twice as hard and with other potentials, 4 ended with a saddle or a resting form over 0.1 eV lower, and 2 with one that much higher, by up to 23% of the barrier. Binding energies are less sure in proportion. The denser mesh moved 7 of them by 0.03 eV on average (9% of their size, and 0.06 eV at most), and the larger cells moved 10 by 0.04 eV (10%, and 0.14 eV at most).", "host": {"name": "RuTi", "structure": "CsCl type", "space_group": "Pm-3m (221)", "r²SCAN lattice constants, Å": [3.066, 3.066, 3.066], "r²SCAN bulk modulus, GPa": 229, "supercell": "108 sites, at least 13.01 Å from their images", "formation energy, eV per atom": {"r²SCAN": -0.85, "PBEsol": -0.75, "RPBE": -0.74, "optB86b-vdW": -0.76}, "r²SCAN mean Bader charges, e": {"Ru": -1.45, "Ti": 1.45}, "r²SCAN chemical potentials, in eV from the pure elements'": {"Ru-rich": {"Ru": 0.0, "Ti": -1.7}, "Ti-rich": {"Ru": -1.7, "Ti": 0.0}}}, "values": {"migration barrier, eV": {"r²SCAN": 2.8, "PBEsol": 2.77, "RPBE": 2.58, "optB86b-vdW": 2.7}, "vacancy's formation energy, eV": {"against pure Ti": {"r²SCAN": 3.86, "PBEsol": 3.66, "RPBE": 3.38, "optB86b-vdW": 3.44}, "Ru-rich": {"r²SCAN": 2.16, "PBEsol": 2.15, "RPBE": 1.9, "optB86b-vdW": 1.91}, "Ti-rich": {"r²SCAN": 3.86, "PBEsol": 3.66, "RPBE": 3.38, "optB86b-vdW": 3.44}}, "activation energy with equilibrium vacancies, eV": {"Ru-rich": {"r²SCAN": 4.84, "PBEsol": 4.81, "RPBE": 4.38, "optB86b-vdW": 4.51}, "Ti-rich": {"r²SCAN": 6.53, "PBEsol": 6.32, "RPBE": 5.86, "optB86b-vdW": 6.04}}, "binding energy of the lowest pair, eV": {"r²SCAN": 0.12, "PBEsol": 0.11, "RPBE": 0.1, "optB86b-vdW": 0.1}, "activation energy at a fixed concentration of vacancies, eV": {"r²SCAN": 2.67, "PBEsol": 2.66, "RPBE": 2.48, "optB86b-vdW": 2.6}, "r²SCAN binding energy of a pair 5.31 Å apart, partly with the quicker settings, eV": 0.01, "the path's highest hop that moves the guest": {"in which": "the guest moves 2.84 Å", "its top over the lowest pair, eV": {"r²SCAN": 2.8, "PBEsol": 2.77, "RPBE": 2.58, "optB86b-vdW": 2.7}}, "directions": "That barrier is for travel in all three dimensions.", "agreement": "r²SCAN, PBEsol, RPBE and optB86b-vdW put the migration barrier from 2.58 to 2.80 eV, a spread of 8% of r²SCAN's value."}, "rates": {"about": "Each is log₁₀ of a rate in s⁻¹, as ν exp(−E/kT) with that functional's energy. ν is 3.1 THz, the frequency in a sine-shaped well of the limiting hop's r²SCAN height, length and mass. That leaves out the entropy and the number of equivalent hops, which can add two or more decades, and an error of 0.1 eV is 0.75 decades at 400 °C.", "one pair's passages over the highest saddle": {"100 °C": {"r²SCAN": -25.3, "PBEsol": -24.9, "RPBE": -22.3, "optB86b-vdW": -24.0}, "400 °C": {"r²SCAN": -8.4, "PBEsol": -8.2, "RPBE": -6.8, "optB86b-vdW": -7.8}, "800 °C": {"r²SCAN": -0.6, "PBEsol": -0.5, "RPBE": 0.4, "optB86b-vdW": -0.2}}}, "the lowest form, in r²SCAN": {"form": "The guest is on a site of Ti, 0.11 Å from its centre. Empty site: Ti (3.0 Å from the guest).", "guest's nearest atoms' distances, Å": {"Ru": [2.66, 2.66, 2.66, 2.66, 2.75, 2.75, 2.75, 2.75], "Ti": [3.09, 3.09, 3.09, 3.09, 3.18]}, "guest's Bader charge, e": 1.52, "guest's Bader volume, Å³": 12.5, "guest's moment, μB": 0.0, "relaxation volume, Å³": -1.1, "atoms around the guest (x y z from it, Å)": "Ru -1.59 -1.43 1.59; Ru -1.59 -1.43 -1.59; Ru 1.59 -1.43 1.59; Ru 1.59 -1.43 -1.59; Ru -1.55 1.66 -1.55; Ru 1.55 1.66 1.55; Ru -1.55 1.66 1.55; Ru 1.55 1.66 -1.55; Ti 0.00 0.10 3.09; Ti -3.09 0.10 0.00; Ti 0.00 0.10 -3.09; Ti 3.09 0.10 0.00; Ti 0.00 3.18 0.00"}, "the highest saddle, in r²SCAN": {"on a hop in which": "the guest moves 2.84 Å", "guest's nearest atoms' distances, Å": {"Ru": [2.45, 2.45, 2.45, 2.45]}, "guest's Bader charge, e": 1.49, "guest's Bader volume, Å³": 14.5, "guest's moment, μB": 0.0, "relaxation volume, Å³": 3.6, "atoms around the guest (x y z from it, Å)": "Ru -1.74 0.00 1.73; Ru 1.74 0.00 1.73; Ru -1.73 0.00 -1.73; Ru 1.73 0.00 -1.73; Ti 0.00 -1.54 3.03; Ti 0.00 1.54 3.03; Ti -3.03 -1.54 0.00; Ti -3.03 1.54 0.00; Ti 3.03 -1.54 0.00; Ti 3.03 1.54 0.00; Ti 0.00 1.54 -3.03; Ti 0.00 -1.54 -3.03"}, "path": {"about": "Energies here are r²SCAN's with the quicker settings, over form A, which is the lowest with the final ones. These hops can be repeated without end, and each round advances the guest by 2.17 Å along [0 1 1] on average.", "forms": {"A": {"energy, eV": 0.0, "form": "The guest is on a site of Ti, 0.11 Å from its centre. Empty site: Ti (3.0 Å from the guest)."}, "B": {"energy, eV": 0.1, "form": "The guest is on a site of Ti, 0.02 Å from its centre. Empty site: Ti (4.3 Å from the guest)."}}, "hops": [{"from": "A", "to": "B", "in which": "an atom of Ti moves 2.88 Å", "top, eV": 2.64}, {"from": "B", "to": "A", "in which": "an atom of Ti moves 2.88 Å", "top, eV": 2.64}, {"from": "A", "to": "A", "in which": "the guest moves 2.84 Å", "top, eV": 2.78}]}, "run_times": ["r²SCAN relaxation of the perfect supercell, in our DFT code (108 atoms): 68 s on 16 vCPUs (AMD EPYC).", "r²SCAN single points at the full cutoff, on the fine mesh with a search for lower electronic states, and on the coarse mesh, in our DFT code, 2 runs (107 to 108 atoms): 961 to 984 s each on 16 vCPUs (AMD EPYC).", "single points in PBEsol, RPBE, optB86b-vdW, in our DFT code, 2 runs (107 to 108 atoms): 192 to 217 s each on 8 vCPUs (AMD EPYC).", "relaxations of a reference crystal or molecule in each functional, in our DFT code, 8 runs (2 atoms): 6 to 24 s each on 8 vCPUs (AMD EPYC).", "a search for forms and paths with the learned potential PET-OMat-S 1.0, which only proposes structures (107 atoms): 190 s on 8 vCPUs (Intel Xeon).", "a stretch of the search for the lowest path, which is many r²SCAN relaxations and elastic bands, in our DFT code (107 atoms): 60 s on one H100.", "r²SCAN single points at the full cutoff, on the fine mesh with a search for lower electronic states, and on the coarse mesh, in our DFT code, 5 runs (107 to 108 atoms): 41 to 52 s each on one H100.", "single points in PBEsol, RPBE, optB86b-vdW, in our DFT code, 2 runs (107 to 108 atoms): 12 to 33 s each on one H100.", "a search for single sites' forms with the learned potential PET-OMat-S 1.0, which only proposes structures, 2 runs (107 to 108 atoms): 41 to 243 s each on 4 vCPUs (AMD EPYC).", "r²SCAN relaxations of one site, in our DFT code, 2 runs (107 to 108 atoms): 114 to 157 s each on 8 vCPUs (AMD EPYC, AMD EPYC 9755)."]}